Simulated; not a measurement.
{"formula": "MgCr2V2S8", "space_group": "Imm2", "property": "band gap and magnetic moments under pressure", "method": {"name": "r²SCAN, from cells of slightly less and more volume with the shape and atoms relaxed, at 0 K", "program": "dft", "known_error": "In our tests of r²SCAN on nine mostly stiff crystals without moments, the gap's dE/d ln V was on average 1.0 eV from the measured one and its dE/dP 7 meV per GPa, though a soft crystal's error per GPa can be many times that, and those tests say nothing of a magnet's slopes."}, "notes": ["The remaining notes are on the crystal's structure and ground state.", "r²SCAN can choose the wrong magnetic order, or give one to a crystal that really has none."], "caution": "Some of these results are doubtful; see the notes after them.", "values": {"gap_slope_with_pressure_meV_per_GPa": -1.0, "gap_slope_with_log_volume_eV": 0.07, "least_direct_gap_slope_with_log_volume_eV": -0.07, "log_moment_slope_with_log_volume": 0.32, "hydrostatic_bulk_modulus_GPa": 66.4}, "structure": {"cell": {"a": 6.93, "b": 7.131, "c": 9.887}, "sites": [["Mg", "2a", 0, 0, 0], ["Cr", "4d", 0, 0.2447, 0.3695], ["V", "4c", 0.217, 0, 0.6018], ["S", "4c", 0.2405, 0, 0.3719], ["S", "4c", 0.2734, 0, 0.853], ["S", "4d", 0, 0.2437, 0.6154], ["S", "4d", 0, 0.2818, 0.1286]], "relaxed_in": "r²SCAN", "starting_structure": "a calculated one from the Materials Project"}, "ground_state": {"method": "r²SCAN", "program": "dft", "energy_above_hull_meV_per_atom": 45, "band_gap_eV": 0.24, "magnetic_order": "ferromagnetic"}, "notes_on_the_results": {"notes": ["With 1% less and more volume (steps of 0.01 in ln V), and the shape and atoms relaxed, in the same magnetic order, the pressure changes by +0.68 and −0.65 GPa, which is a bulk modulus of 66.4 GPa. Each 1% of volume changes a by 0.32%, b by 0.34% and c by 0.34%.", "The r²SCAN gap changes by −1 meV when squeezed and by +1 meV when stretched, so dE/d ln V is 0.07 eV and dE/dP is −1.0 meV per GPa.", "The least direct gap changes by +1 meV when squeezed and by −1 meV when stretched, so its dE/d ln V is −0.07 eV and its dE/dP is 1.1 meV per GPa.", "The integral of the spin density's size, which is 0.79 μB per atom, changes by −0.32% when squeezed and by +0.32% when stretched, so d ln m/d ln V is 0.32. The net moment doesn't change.", "A slope of under 1 eV in the volume is within the method's error, so even its sign is unsure.", "The remaining notes are on the crystal's structure and ground state.", "Calculated moments can open a gap as narrow as this crystal's in one that is really a metal, as r²SCAN's do in TaSe₂, though a real gap may also be wider."]}, "run_times": {"this_property": ["r²SCAN relaxation in a fixed cell, 6 runs (13 atoms, 180 k-points, spin-polarised): from 16 s (1 step) to 44 s (5 steps) on 16 vCPUs (AMD EPYC), summing to 3.1 min.", "r²SCAN single point with band energies, 3 runs (13 atoms, 180 k-points, bands at 96 k-points, spin-polarised): 20 to 30 s each on 16 vCPUs (AMD EPYC), summing to 74 s.", "Together these used 69 vCPU-minutes."]}}